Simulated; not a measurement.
{"property": "adsorption energy", "adsorbate": "SiH2(NHtBu)2", "adsorbate_name": "bis(tert-butylamino)silane", "adsorbate_formula": "C8H22N2Si", "surface": "bare wurtzite ZnO(10-10)", "series": ["Adsorption of the disubstituted silanes, SiH2X2, on bare wurtzite ZnO(10-10), changing the group X", "Adsorption of SiH2(NHtBu)2 on the bare nonpolar faces of hexagonal semiconductors, changing the compound", "Adsorption of SiH2(NHtBu)2 on bare oxides, changing the oxide"], "definition": "The energy of the slab with one adsorbate, less those of the relaxed clean slab and the free adsorbate, so that a negative one means binding. It has no zero-point, thermal or spin–orbit term.", "method": "Plane-wave PAW DFT, with a dipole correction and Gaussian smearing of 0.01 eV, extrapolated to none. r²SCAN+rVV10 relaxed the slabs at a cutoff of 570 eV with the Γ point. rev-vdW-DF2, RPBE-D3, HSE06-D3 and ωB97M-V are self-consistent single points on those structures, at 510 eV (570 for ωB97M-V). D3 is the dftd3 library's, with zero damping for RPBE and Becke–Johnson damping for HSE06. The free adsorbate is in a box, at Γ, relaxed from a conformer that the learned potential OrbMol chose. The DFT code's cutoffs are the middle of a smooth edge, and its single points have its search for lower electronic states. The slab's runs have no spin, and that with the adsorbate was tested for a magnetic state.", "slab": "The slab was cut from the bulk crystal, with 4 bilayers, of which the lowest 2 are held. Its back is bare and relaxed. Its pattern was then repeated in a wider cell. Its cell has 88 Zn and 88 O, and one adsorbate on one side, which is 0.54 per nm².", "search": "The learned potential PET-MAD with D3 and another learned potential proposed poses from 240 starts and 48 further moves. DFT took a few steps in 12 trials, and went on to relax 5. The search was for the whole molecule, and didn't look for its reactions, whose products may lie much lower. Starts were put in contact, so a barrier may lie between the gas and a structure here.", "known_errors": "Against 25 measured energies of small molecules on bare MgO, TiO₂ and ZnO, r²SCAN+rVV10 passed our check. It missed them by 0.12 eV on average (20% of their mean), always binding too strongly, and changes between like cases by 0.08 eV (23%). The other methods' errors in the energies were 9% in rev-vdW-DF2, 17% in RPBE-D3, 24% in HSE06-D3 and 19% in ωB97M-V. None of those adsorbates had Si, so this case counts as unchecked. In 76 adsorptions of molecules on silicon and, less often, its oxide and nitride, mostly weak ones, the mean differences from our values corrected to CCSD(T) were 8% (0.05 eV) for r²SCAN+rVV10, 10% for rev-vdW-DF2, 12% for ωB97M-V, 15% for RPBE-D3 and 17% for HSE06-D3. In 70 random cases, two searches that were at least as thorough as this one differed by over 0.05 eV in five (by up to 1.2 eV, or about 50%), and in a sixth only one of them found a minimum with the molecule whole. So a lower structure is missed in a few per cent or more. In 25 cases, 1.3 to 2 times the area moved the energy by 0.02 eV on average (1%), and 0.19 at most. In 27 cases on nine crystalline faces, a slab half as thick again moved it by 0.01 eV on average (1%) and 0.08 at most, but on rutile TiO₂(110) the thickness moved it by up to 0.3 eV (12%).", "adsorption_energy_eV": {"r²SCAN+rVV10": -3.04, "rev-vdW-DF2": -2.65, "RPBE-D3": -3.08, "HSE06-D3": -3.12, "ωB97M-V": -3.08}, "agreement": "The 5 functionals agree on the sign. They span 0.47 eV, or 15% of r²SCAN+rVV10's value.", "lower_product_from_another_start": {"about": "So in r²SCAN+rVV10 the whole adsorbate is at best metastable. The barrier to this wasn't calculated and may be high, and other products may lie lower.", "binding": "It is split into C8H21N2Si (bonded to the surface's O and Zn) and H (bonded to the surface's Zn). Within the adsorbate 1 Si–H bond opened.", "energy_from_the_same_zero_eV": {"r²SCAN+rVV10": -3.17, "rev-vdW-DF2": -2.78, "RPBE-D3": -3.16, "HSE06-D3": -3.2, "ωB97M-V": -3.27}}, "log10_of_the_desorption_rate_per_s": {"about": "Only an estimate, which takes the binding energy for the barrier. Its prefactor of 1e16 per second is assumed, and could be off by two or three powers of ten. Each 0.1 eV of error in the energy is about another, and r²SCAN+rVV10 mostly binds too strongly, so the true rate is probably higher, and may lie outside the range. A reaction may come first.", "150 °C": {"r²SCAN+rVV10": -20, "range_over_the_functionals": [-21, -16]}, "300 °C": {"r²SCAN+rVV10": -11, "range_over_the_functionals": [-11, -7]}}, "in_r²SCAN+rVV10": {"geometry": {"about": "A bond here is a distance within 0.4 Å of the sum of two covalent radii, or 0.3 Å with H.", "binding": "Its Si is bonded to 1 O of the surface; 2 of its N are each bonded to 1 Zn of the surface.", "bonds_to_the_surface": {"adsorbate Si (which had bonds to 2 H and 2 N) to surface O (which had bonds to 3 Zn)": {"ang": [1.69], "bond_index_ICOBI": [0.73]}, "adsorbate N (which had bonds to 1 C, 1 H and 1 Si) to surface Zn (which had bonds to 3 O)": {"ang": [1.96, 2.01], "bond_index_ICOBI": [0.35, 0.32]}}, "height_of_its_lowest_Si_over_the_outermost_O_ang": 1.78, "its_most_changed_bonds_free_and_adsorbed_ang": {"Si–N": [[1.72, 2.001], [1.712, 1.959]], "C–N": [[1.468, 1.508], [1.469, 1.496]], "N–H": [[1.01, 1.022], [1.011, 1.02]]}, "largest_move_in_the_slab_but_for_H_ang": {"Zn": 0.5}, "shortest_distance_to_its_periodic_images_ang": 6.97}, "parts_of_the_energy_eV": {"straining_the_slab": 1.31, "straining_the_adsorbate": 4.19, "joining_the_two_in_those_shapes": -8.54}, "rVV10's_term_within_the_whole_eV": -0.74, "bader_charges_e": {"net_on_the_adsorbate's_atoms": 0.36, "at_its_closest_bonds_before_and_after": {"adsorbate Si (which had bonds to 2 H and 2 N)": [3.03, 3.04], "surface O (which had bonds to 3 Zn)": [-1.24, -1.5], "adsorbate N (which had bonds to 1 C, 1 H and 1 Si)": [-1.55, -1.33], "surface Zn (which had bonds to 3 O)": [1.24, 1.25]}}, "dipole_of_the_free_adsorbate_debye": 1.26, "shift_of_the_vacuum_level_on_adsorption_eV": -0.59, "other_relaxed_structures": [{"binding": "2 of its N are each bonded to 1 Zn of the surface. It donates 2 hydrogen bonds.", "closest_bonds": ["adsorbate N (which had bonds to 1 C, 1 H and 1 Si) to surface Zn (which had bonds to 3 O), 2.12 Å", "adsorbate N (which had bonds to 1 C, 1 H and 1 Si) to surface Zn (which had bonds to 3 O), 2.12 Å"], "energy_from_the_same_zero_eV": -2.53}], "structure": {"about": "In Å, from the slab's nearest atom, with z along the outward normal.", "cell_ang": [[14.2, 0.0, 0.0], [-4.99, 12.984, 0.0], [0.0, 0.0, 33.0]], "adsorbate": ["Si -0.13 -0.13 1.68", "H 0.65 -1.24 2.28", "H -0.91 0.95 2.35", "C -3.50 -2.39 2.97", "C -2.01 -2.10 2.88", "C -1.25 -3.41 2.69", "C -1.56 -1.41 4.18", "N -1.76 -1.22 1.69", "H -3.71 -3.04 3.82", "H -4.07 -1.46 3.12", "H -3.87 -2.87 2.06", "H -0.19 -3.23 2.49", "H -1.32 -4.03 3.58", "H -1.68 -3.99 1.86", "H -1.83 -2.03 5.04", "H -2.06 -0.45 4.30", "H -0.49 -1.25 4.21", "H -2.47 -0.49 1.75", "C 0.73 3.30 2.47", "C 1.61 2.11 2.89", "C 1.16 1.59 4.26", "C 3.06 2.56 2.97", "N 1.50 1.02 1.87", "H 1.15 3.78 1.58", "H -0.30 2.98 2.28", "H 0.72 4.05 3.26", "H 0.11 1.32 4.27", "H 1.74 0.70 4.53", "H 1.33 2.34 5.03", "H 3.42 2.92 2.00", "H 3.70 1.73 3.29", "H 3.17 3.37 3.70", "H 2.26 0.37 2.08"], "nearest_atoms_of_the_slab": ["O 0.00 0.00 0.00", "Zn 1.60 1.46 -0.03", "Zn -2.29 -2.15 -0.01", "O 3.85 3.56 -0.14", "O -3.66 -3.46 -0.16", "O -1.54 -5.89 -0.10", "O 0.89 2.95 -1.04", "Zn -0.78 3.62 -0.40", "O 1.67 5.92 -0.10", "Zn -0.23 -4.62 -0.43", "Zn 2.30 4.34 -0.96", "O -2.91 -0.55 -1.09", "O -2.11 2.37 -0.07", "O 2.26 -2.29 -0.07", "Zn -4.60 0.05 -0.48", "Zn 0.73 -1.60 -0.98", "Zn -1.53 0.82 -1.01", "Zn 3.60 -1.07 -0.47", "O -0.73 -2.89 -1.04", "O 3.04 0.65 -1.07", "Zn -5.22 -2.75 -0.92", "Zn 4.52 1.96 -0.95", "Zn -3.06 -5.07 -0.93", "O -5.93 -1.17 -0.10", "Zn 5.19 4.80 -0.47", "O 6.05 1.20 -0.09"]}}, "orbital_levels_from_the_vacuum_eV": {"about": "A thin slab's edges differ from a thick crystal's, and may be those of either face. An empty level within 1.2 eV of the vacuum is left out.", "r²SCAN+rVV10": {"clean_slab_over_the_whole_zone": {"highest_filled": -5.9, "lowest_empty": -4.64}, "free_adsorbate": {"highest_filled": -5.37}, "with_the_adsorbate_on_the_mesh": {"highest_filled": -5.34, "lowest_empty": -4.03, "shares_of_those_on_the_adsorbate": [0.0, 0.02]}}, "HSE06": {"clean_slab_over_the_whole_zone": {"highest_filled": -6.7, "lowest_empty": -4.16}, "free_adsorbate": {"highest_filled": -6.06}, "with_the_adsorbate_on_the_mesh": {"highest_filled": -6.14, "lowest_empty": -3.62, "shares_of_those_on_the_adsorbate": [0.65, 0.01]}}}, "runs_below": "They are those on the slab with its adsorbate, and any that ran out of memory. The references' had like inputs, and are left out with their warnings. The first steps were stopped after six on purpose, which the DFT code can call a failure.", "run_times": ["relaxations with a learned potential, and not DFT (209 atoms): 39 s on one shared H100.", "search for poses with the learned potential PET-MAD-S 1.6.0 and D3 (209 atoms): 2,562 s on 16 vCPUs (Intel Xeon).", "r²SCAN+rVV10 first steps from several poses in the DFT code, 4 runs (209 atoms): 559 to 1,341 s each on 8 vCPUs (AMD EPYC, Intel Xeon).", "r²SCAN+rVV10 relaxation, 5 runs (209 atoms): 73 to 469 s each on 8 vCPUs (AMD EPYC, Intel Xeon).", "r²SCAN+rVV10 single point, 3 runs (209 atoms): 230 to 419 s each on 16 vCPUs (AMD EPYC, Intel Xeon).", "rev-vdW-DF2 and RPBE single points, 2 runs (209 atoms): 208 to 313 s each on 8 vCPUs (Intel Xeon).", "HSE06 single point, 2 runs (209 atoms): 551 to 1,107 s each on 16 vCPUs (AMD EPYC, Intel Xeon).", "ωB97M-V single point, 2 runs (209 atoms): 1,528 to 1,635 s each on 16 vCPUs (AMD EPYC)."]}